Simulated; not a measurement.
{"formula": "Cs2AuHgCl", "space_group": "P4/nmm", "property": "spin–orbit splittings at the band edges", "method": {"name": "r²SCAN with spin–orbit coupling", "program": "dft", "known_error": "In our tests on 11 semiconductors with no atom heavier than tellurium, r²SCAN's split-off energies were typically 5% under the measured ones (in Carrier and Wei, arXiv:cond-mat/0403409), while its gaps are usually too narrow, and its spin splittings have had only one test against measurement (Sakano et al., arXiv:1205.3005)."}, "notes": ["The bands, and so the gap, were made self-consistent with spin–orbit coupling, with no atom moved.", "The crystal has an inversion, which with time reversal keeps every level twofold, so no band's spins are split.", "Coordinates of k are in the reciprocal axes of the conventional cell.", "The remaining notes are on the crystal's structure and ground state.", "Without spin–orbit coupling, a narrow gap in r²SCAN+rVV10 of a compound of Sb, Te, Hg or Tl can be too wide as well as too narrow.", "With spin–orbit coupling a gap in r²SCAN+rVV10 is usually too narrow, so it needn't be nearer the real one than the gap without."], "caution": "Some of these results are doubtful; see the notes after them.", "values": {"r²SCAN_gap_without_the_coupling_eV": 0.44, "r²SCAN_gap_with_the_coupling_eV": 0.31, "valence_top_at": "near k = (0, 0, 0.33)", "conduction_bottom_at": "near k = (0.23, 0.23, 0.5)", "valence_spin_splitting_meV": 0, "valence_spin_splitting_coefficient_α_eV_Å": 0, "conduction_spin_splitting_meV": 0, "conduction_spin_splitting_coefficient_α_eV_Å": 0}, "structure": {"origin_choice": 2, "cell": {"a": 4.909, "c": 15.456}, "sites": [["Cs", "2c", 0.25, 0.25, 0.1807], ["Cs", "2c", 0.25, 0.25, 0.6201], ["Au", "2c", 0.25, 0.25, 0.8869], ["Hg", "2a", 0.75, 0.25, 0], ["Cl", "2c", 0.25, 0.25, 0.3992]], "relaxed_in": "r²SCAN+rVV10", "starting_structure": "a calculated one from the Alexandria database"}, "ground_state": {"method": "r²SCAN+rVV10", "program": "dft", "energy_above_hull_meV_per_atom": 51, "magnetic_order": "none"}, "notes_on_the_results": {"notes": ["In so narrow a gap the coupling may have inverted the bands, which this calculation doesn't check.", "Without the coupling, neither edge is a threefold level that lies clear of the other bands, so no split-off energy is given."]}, "run_times": {"this_property": ["r²SCAN single point, 2 runs (10 atoms): 13 s (32 k-points) and 24 s (128 k-points) on 4 vCPUs (Intel Xeon).", "r²SCAN single point with band energies (10 atoms, 64 k-points, bands at 62 k-points): 17 s on 16 vCPUs (Intel Xeon).", "r²SCAN single point with band energies, 2 runs (10 atoms, 64 k-points): 21 s (bands at 12 k-points) and 27 s (bands at 27 k-points) on 4 vCPUs (Intel Xeon).", "r²SCAN+SOC single point with band energies (10 atoms, 50 k-points, with a search for the band edges over many further k-points): 18 s on 16 vCPUs (Intel Xeon).", "Together these used 15 vCPU-minutes."]}}